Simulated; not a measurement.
{"what": "The passage of one H₂ molecule from the gas through graphene with a six-atom hole (one ring) whose 6 rim atoms are replaced by N.", "series": ["Gases through graphene with a six-atom hole (one ring) whose 6 rim atoms are replaced by N (the gas changes)", "H₂ through openings in graphene (the opening changes)"], "method": "Plane-wave PAW DFT in VASP 6.6.1, with Gaussian smearing of 0.05 eV, and a correction of the energy for the cell's dipole. Structures, and every value that names no other method, are from r²SCAN+rVV10 on a shifted 2×2 k-mesh, at its own lattice constant. Structures, paths and vibrations are on quicker settings (450 eV, coarser grids and softer datasets), and the values under energies are single points at 500 eV. At each minimum and top the next lower total moment was tried too. So was the next higher, if the free guest and the empty sheet have that much, if moments were opposed, or if the gap for turning a spin was under 1.2 eV. Where a low-lying state had two or more unpaired electrons on separate atoms, one start with those opposed was tried as well. The values of HSE06+D3(BJ), rev-vdW-DF2, RPBE+D3(0) are single points at those structures, from r²SCAN+rVV10's lowest spin state and any of another total within 0.4 eV, and not their own minima or saddles. D3 is added by the library dftd3, with no three-body term. Each value under energies includes the change that r²SCAN+rVV10 gave on a shifted 4×4 k-mesh. The periodic cell is neutral, with one guest, and the sheet free-standing, with no substrate or field. Spin is collinear, with no spin–orbit coupling. Energies are static, with no zero-point or thermal terms, except where they say so.", "search": "The learned potential PET-MAD-S 1.6 proposed the structures. It relaxed the gas from 36 random places and turns within the sheet, each at a fixed height and within 3.0 Å of the defect's middle, and from ten above it. From 1 of the lowest of those in which the gas and the sheet stayed whole, it pulled the gas out to both sides, which gave 1 whole way through. r²SCAN+rVV10 followed the lowest from end to end, by our own optimiser: each image was relaxed across the path, with a spring to its proposed place, and the saddles of any highest humps were then converged with no spring. A saddle's order was tested only in the gas's own vibrations. Minima were relaxed in r²SCAN+rVV10 with every atom free and the cell fixed. No way was tried on which the gas comes out in pieces or changes atoms with the sheet, and reactions weren't searched for, so a lower route or minimum may exist.", "lab_check": "This kind missed four of its five marks against measurements, in r²SCAN+rVV10, one of them only for want of two rates. The barriers out of bilayer silica's cage for Ar, Kr and Xe are 1% under, 11% over and 22% over those that we infer from release temperatures on Ru (Zhong et al., Adv. Funct. Mater. 29, 1806583), so their rise from Ar to Xe is 57% too steep. Ten wells on graphene are 19% deeper in all than values scaled from graphite's, and neon's twice as deep. Three wells' heights are within 4%. Of twelve measured limits on rates through perfect sheets, ten are met, and for two we have no rate. We found no measured barrier for a known vacancy, boundary or hole, so those are unchecked.", "known_errors": "The search can miss a lower path or minimum. Eight random cases were searched again, harder and from another seed: seven gave the same within 2 meV, and one a top 16% higher. In cells 1.8 times as large, three cases on graphene and h-BN had tops and wells within 7%. The other functionals are at the main one's lattice constant, so part of their spread is strain. In graphene and h-BN, RPBE gains about 0.8 eV for each Å by which the sheet's bonds lengthen in all, which can be most of a low barrier, and rev-vdW-DF2 a third of that. On the chalcogenides that turns the relaxations' noise into up to 0.01 eV, or all of helium's well. ", "definitions": "Energies count from the free, relaxed gas and the empty sheet, unless they say otherwise. The path runs from above the sheet to below it. A height is that of the gas's centre of mass over the sheet's middle plane, as that lies about the opening. A well is a minimum in which the gas is whole, and none of its atoms lies within 1.2 times their covalent radii's sum of one of the sheet's. A minimum that fails that test counts as bonded, but for a noble gas's. The energy that is simply called the well's is that of the lowest before the path's first hump, or where the faces are alike, of any deeper one after its last, whose mirror image would come first. One within the opening is any between the first and last humps, and can lie outside the sheet. The contacts are the shortest, and the tightest for the atoms' covalent radii, and needn't be whole shells. An element's widening is the mean move, away from the gas and within the sheet's plane, of its atom that is nearest to the gas and any up to 0.3 Å further. A tilt is the angle of the molecule's axis from the upward normal.", "empty_sheet": {"cell": "C60N6", "lattice_constant_A": 2.456, "faces_are_alike": true, "widest_straight_channel_radius_to_the_nuclei_A": 2.84, "buckling_A": 0.0, "cell_moment_muB": 0, "about": "It was relaxed from the lowest form that an earlier search, in our DFT code, had found from starts near the plain cut. One whose atoms have hopped to other sites could be lower.", "largest_move_as_the_opening_relaxed_A": 0.07}, "free_gas": {"bonds_A": ["H–H 0.742"], "moment_muB": 0}, "outcome": "The search met a minimum in which the gas has broken, 1.81 eV under the free gas in r²SCAN+rVV10, which includes any change in the sheet's own form. The barrier to that wasn't calculated.", "energies": {"top_over_the_free_gas_eV": {"r²SCAN+rVV10": 0.105, "HSE06+D3(BJ)": 0.079, "rev-vdW-DF2": 0.145, "RPBE+D3(0)": 0.135}, "well_over_the_free_gas_eV": {"r²SCAN+rVV10": -0.087, "HSE06+D3(BJ)": -0.102, "rev-vdW-DF2": -0.093, "RPBE+D3(0)": -0.1}, "bonded_minimum_over_the_free_gas_eV": {"r²SCAN+rVV10": -1.81, "HSE06+D3(BJ)": -1.85, "rev-vdW-DF2": -1.74, "RPBE+D3(0)": -1.56}, "top_over_the_well_eV": {"r²SCAN+rVV10": 0.192, "HSE06+D3(BJ)": 0.181, "rev-vdW-DF2": 0.238, "RPBE+D3(0)": 0.235}}, "agreement": {"top_over_the_free_gas": "The 4 functionals span 0.066 eV (63% of r²SCAN+rVV10's value), and agree on the sign.", "well_over_the_free_gas": "The 4 functionals span 0.015 eV (17% of r²SCAN+rVV10's value), and agree on the sign."}, "the_gas's_vibrations_per_cm": {"about": "Harmonic, with the sheet held still, and negative where imaginary. Those under about 100 are within the noise.", "free": [4417], "at_the_top": [-95, 414, 438, 450, 4457], "along_the_path": -290}, "what_zero_point_energy_would_add_to_the_top_eV": 0.089, "rates": {"about": "Passages a second through one opening, from the gas at 1 bar, by harmonic transition-state theory with no tunnelling: the prefactor times exp(−top/kT). The prefactor has the ideal gas's free energy, and its vibrations and zero-point energy, free and at the top, with the sheet held still and soft or imaginary modes taken as at least 50 cm⁻¹. It counts one saddle, however many alike there are, and assumes that the opening is empty, so it's rough, by a factor of ten or more. A method whose rate would exceed that at which the gas arrives at the channel is left out.", "at_25_C": {"the_gas's_entropy_J_per_mol_K": 130, "log10_of_arrivals_per_s": 9.4, "log10_of_the_prefactor_per_s": 6.6, "log10_of_the_rate_per_s": {"r²SCAN+rVV10": 4.8, "HSE06+D3(BJ)": 5.3, "rev-vdW-DF2": 4.2, "RPBE+D3(0)": 4.3}, "spread_in_decades": 1.1}, "at_400_C": {"the_gas's_entropy_J_per_mol_K": 154, "log10_of_arrivals_per_s": 9.3, "log10_of_the_prefactor_per_s": 7.3, "log10_of_the_rate_per_s": {"r²SCAN+rVV10": 6.6, "HSE06+D3(BJ)": 6.8, "rev-vdW-DF2": 6.3, "RPBE+D3(0)": 6.3}, "spread_in_decades": 0.5}}, "well_before_the_top": {"height_A": 1.96, "from_the_axis_A": 0.08, "tilt_degrees": 5, "own_bonds_A": ["H–H 0.746"], "closest_contacts_A": ["H to N 3.20", "H to N 3.21", "H to N 3.24", "H to N 3.27", "H to N 3.30", "H to N 3.32"], "bader_charge_e": 0.0, "largest_move_of_a_sheet_atom_A": 0.0, "cell_moment_muB": 0}, "bonded_minimum": {"height_A": 0.0, "from_the_axis_A": 1.54, "tilt_degrees": 90, "own_bonds_A": ["H–H 2.085"], "closest_contacts_A": ["H to N 1.01", "H to N 1.02"], "bader_charge_e": 1.02, "largest_move_of_a_sheet_atom_A": 0.08, "cell_moment_muB": 0}, "top_of_the_path": {"height_A": -0.02, "from_the_axis_A": 0.0, "tilt_degrees": 89, "own_bonds_A": ["H–H 0.740"], "closest_contacts_A": ["H to N 2.53", "H to N 2.53", "H to N 2.54", "H to N 2.54", "H to N 2.86", "H to N 2.86"], "bader_charge_e": -0.01, "widening_A": {"N": 0.01}, "largest_move_of_a_sheet_atom_A": 0.01, "cell_moment_muB": 0, "energy_of_deforming_the_sheet_alone_eV": 0.0}, "path": {"about": "In r²SCAN+rVV10 on the quicker settings and the coarser mesh, with the smearing's entropy. Here energies count from the first image, in which the gas is already near the sheet, at about -0.03 eV from the free gas. The images include the saddles that were climbed. The others are only roughly relaxed, on springs, and can lie a few per cent over those. Of two humps that mirror each other only one was climbed.", "images_height_A": [3.22, 2.68, 2.22, 2.13, 2.01, 1.69, 1.17, 0.63, -0.02, -0.45, -1.01, -1.48, -1.86, -2.14, -2.37, -2.68, -3.22], "images_eV": [0.0, -0.02, -0.01, 0.0, -0.02, -0.02, 0.0, 0.07, 0.14, 0.1, 0.02, -0.02, -0.01, 0.0, 0.0, -0.02, -0.01], "images_tilt_degrees": [65, 57, 58, 84, 81, 85, 90, 89, 89, 90, 89, 89, 86, 78, 65, 54, 52], "saddles": [{"height_A": -0.02, "eV": 0.14}]}, "structures": {"about": "Cartesian positions in Å, from r²SCAN+rVV10, of the guest and then of 24 of the sheet's atoms about its way.", "cell": [[14.737, 0.0, 0.0], [-7.368, 12.762, 0.0], [0.0, 0.0, 14.0]], "empty": ["C -1.17 3.50 0.00", "N 0.00 2.84 0.00", "C 2.45 -2.76 0.00", "C 3.67 -3.53 0.00", "N 2.46 -1.42 0.00", "N 2.46 1.42 0.00", "C 3.62 0.74 0.00", "C 1.17 3.50 0.00", "C 2.45 2.76 0.00", "C 1.22 4.94 0.00", "C 3.62 -0.74 0.00", "C 4.89 -1.41 0.00", "C 4.89 1.41 0.00", "C 3.67 3.53 0.00", "C -3.62 0.74 0.00", "C -2.45 -2.76 0.00", "C -1.17 -3.50 0.00", "C -3.62 -0.74 0.00", "N -2.46 -1.42 0.00", "N -2.46 1.42 0.00", "C -2.45 2.76 0.00", "C 1.22 -4.94 0.00", "N 0.00 -2.84 0.00", "C 1.17 -3.50 0.00"], "well_before_the_top": ["H 0.05 0.05 1.59", "H -0.01 0.09 2.34", "C -1.17 3.50 0.00", "N 0.00 2.84 0.00", "C 2.45 -2.76 0.00", "C 3.67 -3.53 0.00", "N 2.46 -1.42 0.00", "N 2.46 1.42 0.00", "C 3.62 0.74 0.00", "C 1.17 3.50 0.00", "C 2.45 2.76 0.00", "C 1.22 4.94 0.00", "C 3.62 -0.74 0.00", "C 4.89 -1.41 0.00", "C 4.89 1.41 0.00", "C 3.67 3.53 0.00", "C -3.62 0.74 0.00", "C -2.45 -2.76 0.00", "C -1.17 -3.50 0.00", "C -3.62 -0.74 0.00", "N -2.46 -1.42 0.00", "N -2.46 1.42 0.00", "C -2.45 2.76 0.00", "C 1.22 -4.94 0.00", "N 0.00 -2.84 0.00", "C 1.17 -3.50 0.00"], "bonded_minimum": ["H 0.13 1.85 0.00", "H -1.67 0.81 0.00", "C -1.21 3.50 0.00", "N 0.04 2.87 0.00", "C 2.45 -2.77 0.00", "C 3.66 -3.53 0.00", "N 2.45 -1.42 0.00", "N 2.46 1.43 0.00", "C 3.61 0.75 0.00", "C 1.24 3.53 0.00", "C 2.48 2.79 0.00", "C 1.25 4.94 0.00", "C 3.61 -0.74 0.00", "C 4.88 -1.41 0.00", "C 4.89 1.42 0.00", "C 3.69 3.55 0.00", "C -3.68 0.69 0.00", "C -2.45 -2.75 0.00", "C -1.16 -3.49 0.00", "C -3.66 -0.76 0.00", "N -2.47 -1.41 0.00", "N -2.50 1.40 0.00", "C -2.43 2.80 0.00", "C 1.23 -4.93 0.00", "N 0.00 -2.83 0.00", "C 1.17 -3.50 0.00"], "top_of_the_path": ["H 0.37 0.01 -0.02", "H -0.37 -0.01 -0.01", "C -1.17 3.51 0.00", "N 0.00 2.85 0.00", "C 2.45 -2.76 0.00", "C 3.67 -3.53 0.00", "N 2.46 -1.42 0.00", "N 2.46 1.42 0.00", "C 3.62 0.74 0.00", "C 1.17 3.51 0.00", "C 2.45 2.76 0.00", "C 1.22 4.94 0.00", "C 3.62 -0.74 0.00", "C 4.89 -1.41 0.00", "C 4.89 1.41 0.00", "C 3.67 3.53 0.00", "C -3.62 0.74 0.00", "C -2.45 -2.76 0.00", "C -1.17 -3.51 0.00", "C -3.62 -0.74 0.00", "N -2.46 -1.42 0.00", "N -2.46 1.42 0.00", "C -2.45 2.76 0.00", "C 1.22 -4.94 0.00", "N 0.00 -2.85 0.00", "C 1.17 -3.51 0.00"]}, "run_times": ["r²SCAN+rVV10 relaxations of the perfect sheet's unit in VASP, at eight lattice constants (2 atoms): 292 s on 8 vCPUs (AMD EPYC).", "r²SCAN+rVV10 relaxation in VASP, with any trials of other spin states, 6 runs (66 to 68 atoms): 354 to 4,263 s each on 16 vCPUs (AMD EPYC, Intel Xeon).", "r²SCAN+rVV10 relaxation in VASP, with any trials of other spin states (2 atoms): 126 s on 8 vCPUs (AMD EPYC).", "a search for resting places and paths, by the learned potential PET-MAD-S 1.6 (68 atoms): 374 s on 8 vCPUs (AMD EPYC).", "r²SCAN+rVV10 relaxation of one image across its path, in VASP, 17 runs (68 atoms): 277 to 1,225 s each on 16 vCPUs (AMD EPYC, Intel Xeon).", "r²SCAN+rVV10 search for a saddle in VASP, with the guest's vibrations and any trials of other spin states there (68 atoms): 2,317 s on 16 vCPUs (AMD EPYC).", "single points in VASP, with any trials of other spin states, by r²SCAN+rVV10, rev-vdW-DF2, RPBE+D3(0), 4 runs (66 to 68 atoms): 1,938 to 4,804 s each on 16 vCPUs (AMD EPYC, Intel Xeon).", "single points in VASP, with any trials of other spin states, by r²SCAN+rVV10, HSE06+D3(BJ), 4 runs (66 to 68 atoms): 1,170 to 5,938 s each on 32 vCPUs (AMD EPYC).", "single points in VASP, with any trials of other spin states, by r²SCAN+rVV10 (66 atoms): 376 s on 16 vCPUs (AMD EPYC).", "the guest's vibrations by finite differences, in r²SCAN+rVV10, in VASP (2 atoms): 444 s on 8 vCPUs (Intel Xeon).", "single points in VASP, with any trials of other spin states, by r²SCAN+rVV10, rev-vdW-DF2, RPBE+D3(0) (2 atoms): 145 s on 8 vCPUs (Intel Xeon).", "single points in VASP, with any trials of other spin states, by r²SCAN+rVV10, HSE06+D3(BJ) (2 atoms): 103 s on 8 vCPUs (Intel Xeon).", "single points in VASP, with any trials of other spin states, by r²SCAN+rVV10 (2 atoms): 59 s on 8 vCPUs (Intel Xeon)."]}